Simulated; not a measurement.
{"formula": "RhSbS", "space_group": "P2_13", "property": "phonon spectrum", "method": {"name": "harmonic phonons by finite displacements in r²SCAN", "program": "Our DFT code for the forces and phonopy 4.13 for the interpolation, with our own scripts for the force constants and sums", "known_error": "In our tests of r²SCAN on insulators without moments, the highest optical frequency at Γ, without any longitudinal shift, was typically 1.3% from the measured one (91 crystals) and the entropy at 298 K 1.2% (62), with nine in ten within about 6 and 4%, but one soft polar mode was 30% too low."}, "notes": ["The force constants are from frozen waves at 4 distinct wavevectors, on a superlattice that is at least 12 Å across.", "The LO–TO splitting is from Born charges and ε∞ found by perturbation theory in our DFT code with r²SCAN.", "The sums over the modes are given whether or not the crystal survives to each temperature, and leave out anharmonicity and thermal expansion.", "An instability between the calculated wavevectors could be missed, as could a weak one to a uniform strain.", "The Debye temperature is that of a Debye spectrum with the same mean frequency, and can lie far from the usual one, which rests on the sound waves.", "The dispersion's lines are in the reciprocal axes of the conventional cell, and run from Γ up to the wave that doubles the primitive cell. A point with * is interpolated, which is least sure for the lowest branches, and can make a real mode imaginary. At ζ = 0 the longitudinal modes have their shift for that direction.", "The values leave out spin–orbit coupling."], "caution": "The crystal's structure or ground state is in some doubt; see the notes after the results.", "values": {"has_imaginary_modes": false, "highest_frequency_cm-1": 347, "optical_frequencies_at_gamma_cm-1": [112, 118, 118, 118, 125, 125, 165, 165, 165, 191, 191, 191, 193, 213, 213, 217, 217, 217, 230, 230, 230, 276, 276, 289, 289, 289, 298, 298, 298, 328, 345, 345, 345], "frequencies_at_zone_boundary_cm-1": {"X": [76, 76, 79, 79, 132, 132, 138, 138, 138, 138, 149, 149, 185, 185, 192, 192, 216, 216, 220, 220, 225, 225, 240, 240, 274, 274, 283, 283, 293, 293, 299, 299, 335, 335, 344, 344], "M": [101, 101, 104, 104, 124, 124, 125, 125, 138, 138, 148, 148, 189, 189, 195, 195, 210, 210, 216, 216, 231, 231, 236, 236, 283, 283, 283, 283, 294, 294, 301, 301, 338, 338, 344, 344], "R": [117, 117, 117, 117, 120, 120, 120, 120, 137, 137, 137, 137, 202, 202, 202, 202, 205, 205, 205, 205, 226, 226, 226, 226, 290, 290, 290, 290, 302, 302, 302, 302, 347, 347, 347, 347]}, "dispersion_cm-1": {"(ζ, 0, 0)": {"ζ = 0": [0, 0, 0, 112, 118, 118, 120, 125, 125, 165, 165, 165, 191, 191, 193, 193, 213, 213, 217, 217, 226, 230, 230, 242, 276, 276, 289, 289, 289, 298, 298, 300, 328, 345, 345, 345], "ζ = 1/4*": [40, 42, 77, 106, 107, 123, 126, 132, 134, 154, 156, 161, 186, 189, 194, 195, 213, 217, 218, 219, 226, 227, 234, 241, 274, 278, 283, 289, 289, 297, 298, 299, 330, 341, 344, 345], "ζ = 1/2": [76, 76, 79, 79, 132, 132, 138, 138, 138, 138, 149, 149, 185, 185, 192, 192, 216, 216, 220, 220, 225, 225, 240, 240, 274, 274, 283, 283, 293, 293, 299, 299, 335, 335, 344, 344]}, "(ζ, ζ, 0)": {"ζ = 0": [0, 0, 0, 112, 118, 118, 120, 125, 125, 165, 165, 165, 191, 191, 193, 193, 213, 213, 217, 217, 226, 230, 230, 242, 276, 276, 289, 289, 289, 298, 298, 300, 328, 345, 345, 345], "ζ = 1/4*": [58, 67, 96, 107, 113, 117, 129, 130, 141, 148, 149, 154, 186, 190, 193, 196, 212, 214, 217, 221, 225, 227, 237, 242, 274, 278, 285, 287, 290, 294, 298, 301, 332, 340, 344, 345], "ζ = 1/2": [101, 101, 104, 104, 124, 124, 125, 125, 138, 138, 148, 148, 189, 189, 195, 195, 210, 210, 216, 216, 231, 231, 236, 236, 283, 283, 283, 283, 294, 294, 301, 301, 338, 338, 344, 344]}, "(ζ, ζ, ζ)": {"ζ = 0": [0, 0, 0, 112, 118, 118, 120, 125, 125, 165, 165, 165, 191, 191, 193, 193, 213, 213, 217, 217, 226, 230, 230, 242, 276, 276, 289, 289, 289, 298, 298, 300, 328, 345, 345, 345], "ζ = 1/4*": [76, 76, 107, 111, 116, 117, 130, 131, 142, 143, 145, 148, 188, 189, 193, 197, 210, 213, 217, 218, 225, 229, 237, 240, 277, 280, 287, 288, 290, 294, 299, 301, 335, 340, 344, 346], "ζ = 1/2": [117, 117, 117, 117, 120, 120, 120, 120, 137, 137, 137, 137, 202, 202, 202, 202, 205, 205, 205, 205, 226, 226, 226, 226, 290, 290, 290, 290, 302, 302, 302, 302, 347, 347, 347, 347]}}, "density_of_states": {"bin_width_cm-1": 20, "percent_of_modes": [0, 0, 1, 2, 4, 6, 12, 8, 0, 11, 11, 10, 1, 4, 15, 4, 4, 7]}, "mean_frequency_cm-1": 213, "mean_frequency_by_element_cm-1": {"Rh": 188, "Sb": 162, "S": 289}, "debye_temperature_of_the_mean_frequency_K": 409, "widest_gap_cm-1": 31, "branch_groups": [{"branches": 12, "range_cm-1": [0, 165], "kinetic_energy_percent": {"Sb": 63, "Rh": 31}}, {"branches": 12, "range_cm-1": [184, 242], "kinetic_energy_percent": {"Rh": 60, "Sb": 33}}, {"branches": 8, "range_cm-1": [273, 303], "kinetic_energy_percent": {"S": 87, "Rh": 12}}, {"branches": 4, "range_cm-1": [328, 347], "kinetic_energy_percent": {"S": 89}}], "zero_point_energy_meV_per_atom": 39.6, "vibrational_free_energy_meV_per_atom": {"50 K": 39, "100 K": 37, "200 K": 23, "298 K": 0, "600 K": -115, "1000 K": -326}, "vibrational_entropy_J_per_K_mol_atoms": {"50 K": 1.7, "100 K": 7.3, "200 K": 18.9, "298 K": 27.5, "600 K": 44.1, "1000 K": 56.6}, "isochoric_heat_capacity_J_per_K_mol_atoms": {"50 K": 4.3, "100 K": 12.6, "200 K": 20.3, "298 K": 22.6, "600 K": 24.3, "1000 K": 24.7}, "isochoric_specific_heat_at_298_K_J_per_g_K": 0.265, "mean_on_site_force_constant_N_per_m": {"Rh": 235, "Sb": 215, "S": 164}, "rms_displacement_along_one_axis_at_298_K_Å": {"Rh": 0.058, "Sb": 0.062, "S": 0.067}, "rms_displacement_along_one_axis_at_0_K_Å": {"Rh": 0.032, "Sb": 0.032, "S": 0.045}}, "structure": {"cell": {"a": 6.07}, "sites": [["Rh", "4a", 0.261, 0.261, 0.261], ["Sb", "4a", 0.6296, 0.6296, 0.6296], ["S", "4a", 0.8674, 0.8674, 0.8674]], "relaxed_in": "r²SCAN", "starting_structure": "a calculated one from the Materials Project"}, "ground_state": {"method": "r²SCAN", "program": "our DFT code", "energy_above_hull_meV_per_atom": 0, "magnetic_order": "none"}, "notes_on_the_results": {"notes": ["The optical frequencies at Γ are without the shift of the longitudinal modes, which takes none above the highest.", "The zone's boundary is listed only where a wave doubles the cell. The softest mode there has 54% of its kinetic energy on Sb and 37% on Rh, and moves the atoms mostly across the wavevector. Sb moves furthest.", "The remaining notes are on the crystal's structure and ground state.", "Only estimates put some other structures of this formula higher, so one may still be lower. They rest partly on a stored DFT result in VASP's r²SCAN+D3, shifted by a fit to the scale of our DFT code's r²SCAN, and partly on a structure that a learned potential relaxed, and DFT didn't.", "Without spin–orbit coupling, a narrow gap in r²SCAN of a compound of Sb, Te, Hg or Tl can be too wide as well as too narrow."]}, "run_times": {"this_property": ["Our DFT code, r²SCAN single point (12 atoms, 128 k-points): 16 s on 4 vCPUs (AMD EPYC).", "Our DFT code, r²SCAN single point, 28 runs: from 11 s (12 atoms, 128 k-points) to 36 s (24 atoms, 64 k-points) on 16 vCPUs (AMD EPYC), summing to 11 min.", "Our DFT code, r²SCAN DFPT permittivity and Born charges with their ground state (12 atoms, 5×5×5 k-mesh, further k-points of its own for the field's response): 14 s on 16 vCPUs (AMD EPYC).", "phonopy, phonon spectrum and thermal properties from given force constants (12 atoms): 2 s on 4 vCPUs (Intel Xeon).", "phonopy, phonon density of states from given force constants (12 atoms): 2 s on 4 vCPUs (Intel Xeon).", "phonopy, phonon dispersion from given force constants (12 atoms): 2 s on 4 vCPUs (Intel Xeon).", "Together these used 2.9 vCPU-hours."]}}